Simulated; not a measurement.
{"formula": "VPd5Au4", "space_group": "P4/mmm", "property": "relaxed structure and formation energy", "method": {"name": "r²SCAN", "program": "dft", "known_error": "On magnetic metals in our tests, it missed measured formation enthalpies by 0.08 eV per atom and volumes by 2% on average. Its competing phases and elements may have used any of our builds. Put on one zero, their energies agreed within 0.13 meV per atom in nine of ten, but about one magnetic run in fifty ended in another state."}, "notes": ["A learned potential took the relaxation's first steps, and DFT finished it. No distortion of lower symmetry was looked for, except any that an order of spins or orbitals brings, so the crystal may be unstable against one.", "The values with spin–orbit coupling rest on a further run, with no atom moved and the spins started along c. All the others leave it out.", "The hull is built from a list of measured and predicted phases of these elements, in the same method. Most of those were relaxed by a learned potential and then loosely by DFT, which in a few left the potential's cell as it was.", "In our tests the cohesive energies of 22 transition metals missed by 0.4 eV per atom on average, and a compound carries its elements' errors in proportion.", "The states at the Fermi level are averaged over about 0.1 eV.", "A label such as Pd1 counts that element's sites, in the structure's order.", "The formation energy is relative to bcc V, fcc Pd (ferromagnetic in r²SCAN, unlike the real metal; the moments lower that metal by about 10 meV per Pd atom) and fcc Au.", "Our list of phases has no other structure of this formula, so none was compared.", "r²SCAN can give a metal moments that are too large, or that the real one lacks, and can choose the wrong order."], "caution": "Some of these results are doubtful; see the notes after them.", "structure": {"cell": {"a": 2.819, "c": 19.908}, "sites": [["V", "1a", 0, 0, 0], ["Pd", "1d", 0.5, 0.5, 0.5], ["Pd", "2h", 0.5, 0.5, 0.0896], ["Pd", "2h", 0.5, 0.5, 0.2964], ["Au", "2g", 0, 0, 0.1951], ["Au", "2g", 0, 0, 0.3983]], "relaxed_in": "r²SCAN", "before_relaxation": {"source": "a calculated one from the Alexandria database", "space_group": "P4/mmm", "cell": {"a": 2.822, "c": 20.278}, "sites": [["V", "1a", 0, 0, 0], ["Pd", "1d", 0.5, 0.5, 0.5], ["Pd", "2h", 0.5, 0.5, 0.0871], ["Pd", "2h", 0.5, 0.5, 0.2951], ["Au", "2g", 0, 0, 0.1933], ["Au", "2g", 0, 0, 0.3977]]}}, "values": {"formation_energy_eV_per_atom": -0.152, "energy_above_hull_meV_per_atom": 30, "cohesive_energy_eV_per_atom": 4.04, "band_gap_eV": 0.0, "states_at_fermi_level_per_eV_per_atom": 0.62, "unenhanced_sommerfeld_coefficient_mJ_per_K2_per_mol_of_atoms": 1.46, "density_g_per_cm3": 14.39, "volume_Å3_per_atom": 15.82, "magnetic_order": "antiferromagnetic", "kind_of_order_is_decided_in_this_method": true, "net_moment_μB_per_formula_unit": 0.0, "formation_energy_with_spin_orbit_eV_per_atom": -0.159, "band_gap_with_spin_orbit_eV": 0.0, "states_at_fermi_level_with_spin_orbit_per_eV_per_atom": 0.64, "dimensions_of_bonding": 3, "is_polar": false, "nearest_neighbours_Å": {"V–Pd": 2.67, "Au–Au": 2.82, "Pd–Pd": 2.82}, "neighbours": {"V": "8 Pd at 2.67 Å and 4 V at 2.82 Å [cuboctahedron]", "Pd1": "4 Pd at 2.82 Å and 8 Au at 2.84 Å [cuboctahedron]", "Pd2": "4 V at 2.67 Å, 4 Pd at 2.82 Å and 4 Au at 2.89 Å [cuboctahedron]", "Pd3": "4 Pd at 2.82 Å and 8 Au at 2.84 Å [cuboctahedron]", "Au1": "4 Au at 2.82 Å and 8 Pd (4 at 2.84 and 4 at 2.89 Å) [cuboctahedron]", "Au2": "4 Au at 2.82 Å and 8 Pd at 2.84 Å [cuboctahedron]"}, "shortest_distances_of_other_pairs_Å": {"V–Au": 3.88}, "lowest_mixture_of_other_formulas": [{"formula": "VPd6Au5", "space_group": "Immm", "share_of_atoms": 0.8, "formation_energy_eV_per_atom": -0.175, "structure_is_by_analogy": true}, {"formula": "VPd3Au2", "space_group": "Cmmm", "share_of_atoms": 0.2, "formation_energy_eV_per_atom": -0.213, "structure_is_from": "Alexandria"}], "energy_above_that_mixture_meV_per_atom": 30}, "notes_on_the_results": {"notes": ["In its magnetic order, a distortion strains the crystal by up to 0.3%, which is averaged out in the structure that is given."]}, "run_times": {"relaxation_and_ground_state": ["The learned potential PET-OMat, first guess at the structure, which DFT may not use (10 atoms): 10 s on 4 vCPUs (AMD EPYC).", "r²SCAN single point, 10 runs: from 12 s (10 atoms, 196 k-points, light settings) to 62 s (20 atoms, 98 k-points, spin-polarised, light settings) on 4 vCPUs (AMD EPYC), summing to 4.5 min.", "r²SCAN single point, 11 runs (spin-polarised): from 13 s (20 atoms, 98 k-points, light settings) to 4.4 min (40 atoms, 324 k-points) on 16 vCPUs (AMD EPYC), summing to 14 min.", "r²SCAN relaxation, 4 runs (spin-polarised): from 14 s (10 atoms, 242 k-points, 6 steps) to 6.2 min (40 atoms, 324 k-points, 4 steps) on 16 vCPUs (AMD EPYC), summing to 9.2 min.", "r²SCAN single point with band energies (20 atoms, 648 k-points, bands at 155 k-points, spin-polarised): 2.4 min on 16 vCPUs (AMD EPYC).", "r²SCAN single point with density of states (20 atoms, 50 k-points, 400-point k-mesh for the density of states, spin-polarised): 34 s on 16 vCPUs (AMD EPYC).", "r²SCAN+SOC single point with density of states (20 atoms, 50 k-points, 400-point k-mesh for the density of states): 2.4 min on 16 vCPUs (AMD EPYC).", "Together these used 7.9 vCPU-hours."]}}